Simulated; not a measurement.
{"formula": "NiSiSe", "space_group": "Pca2_1", "property": "electric field gradients and quadrupole couplings", "method": {"name": "r²SCAN", "program": "our DFT code", "known_error": "In our tests on 74 crystals, 83 quadrupole couplings of various elements lay typically 10% from the measured ones, and within 25% four times in five, though small ones can be far off."}, "notes": ["The gradients are for atoms at rest. Vzz is the tensor's principal value of largest size. A coupling is the size of eQVzz/h, for the isotope's tabulated quadrupole moment Q (Stone, IAEA, INDC(NDS)-0833, 2021).", "The gradient at Ni is less sure than the known error says. In our repeats of gradients over 0.3 × 10²¹ V/m² that passed our other checks, our DFT code's and VASP's sizes differed by over a quarter at 17 of 48 sites of Ni and 12 of 44 of Ir, against 4% of all others."], "caution": "Some of these results are doubtful; see the notes after them.", "structure": {"cell": {"a": 5.68, "b": 5.756, "c": 5.645}, "sites": [["Ni", "4a", 0.0101, 0.2406, 0], ["Si", "4a", 0.1196, 0.1195, 0.3787], ["Se", "4a", 0.1201, 0.6357, 0.1155]], "relaxed_in": "r²SCAN", "starting_structure": "a calculated one from the Alexandria database"}, "values": {"sites": {"Ni": {"Vzz_1e21_V_per_m2": -1.93, "asymmetry": 0.82, "Vzz_axis": "at 62° to its shortest bond (to Si)", "isotope": "61Ni", "quadrupole_coupling_size_MHz": 7.56, "highest_NQR_line_MHz": 4.18}, "Si": {"Vzz_1e21_V_per_m2": 3.68, "asymmetry": 0.12}, "Se": {"Vzz_1e21_V_per_m2": 2.51, "asymmetry": 0.64}}}, "ground_state": {"method": "r²SCAN", "program": "our DFT code", "energy_above_hull_meV_per_atom": 202, "magnetic_order": "none"}, "notes_on_the_results": {"notes": ["By Löwdin's projections, Ni's d orbitals hold 8.79 electrons, and dxy + dx²−y² − (dxz + dyz)/2 − dz² is −0.09, with z along the axis of Vzz. These counts move charge from anions to cations, so they compare only between sites with like neighbours, and to about 0.03 electron. A positive imbalance makes Vzz more positive, but uneven p orbitals, which aren't counted, often outweigh it.", "Where the asymmetry is near 1, Vzz's sign and axis say little.", "The remaining notes are on the crystal's structure and ground state.", "In r²SCAN, a gap as narrow as this crystal's is often half the real one, or less."]}, "run_times": {"this_property": ["Our DFT code, r²SCAN single point with electric field gradients (12 atoms, 200 k-points): 24 s on 4 vCPUs (Intel Xeon).", "Our DFT code, r²SCAN single point (12 atoms, 200 k-points): 39 s on 4 vCPUs (Intel Xeon).", "Together these used 4.2 vCPU-minutes."]}}